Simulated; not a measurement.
{"formula": "LaCoAl", "space_group": "C2/m", "property": "relaxed structure and formation energy", "method": {"name": "r²SCAN", "program": "dft", "known_error": "On alloys and other crystals with few anions or none in our tests, it missed measured formation enthalpies by 0.05 eV per atom and volumes by 1.5% on average. Its competing phases and elements may have used one too. Put on one zero, their energies agreed within 0.13 meV per atom in nine of ten, but about one magnetic run in fifty ended in another state."}, "notes": ["A learned potential took the relaxation's first steps, and DFT finished it. No distortion of lower symmetry was looked for, except any that an order of spins or orbitals brings, so the crystal may be unstable against one.", "The hull is built from a list of measured and predicted phases of these elements, in the same method. Most of those were relaxed by a learned potential and then loosely by DFT, which in a few left the potential's cell as it was.", "In our tests the cohesive energies of 22 transition metals missed by 0.4 eV per atom on average, and a compound carries its elements' errors in proportion.", "The states at the Fermi level are averaged over about 0.1 eV.", "The formation energy is relative to double hcp La, ferromagnetic fcc Co (lower in r²SCAN than its usual form) and fcc Al.", "Our list of phases has no other structure of this formula, so none was compared.", "r²SCAN puts the magnetic metals Cr, Fe and Co too low in energy beside many of their compounds, so one that has been made can seem unstable, most of all where that element is among its competing phases. In our tests, the formation energies of CoSb, Co₂P, Zr₂Co, HfCo₂, FeGe, FeSi and Cr₃Si lay about 0.1 to 0.2 eV per atom above measured ones, but those of Pt's alloys with Cr or Fe (CrPt₃, FePt, FePt₃ and Fe₃Pt) lay about as far below."], "values": {"formation_energy_eV_per_atom": -0.316, "energy_above_hull_meV_per_atom": 52, "cohesive_energy_eV_per_atom": 4.4, "band_gap_eV": 0.0, "states_at_fermi_level_per_eV_per_atom": 0.64, "unenhanced_sommerfeld_coefficient_mJ_per_K2_per_mol_of_atoms": 1.51, "density_g_per_cm3": 6.18, "volume_Å3_per_atom": 20.15, "magnetic_order": "none", "dimensions_of_bonding": 3, "is_polar": false, "nearest_neighbours_Å": {"Co–Al": 2.46, "La–Co": 2.54}, "neighbours": {"La": "5 Co (2 at 2.54 to 2.56 and 3 at 3.40 to 3.49 Å, the nearest two 149° apart), 7 Al at 3.26 to 3.49 Å and 4 La (2 at 3.58, 1 at 3.71 and 1 at 3.76 Å)", "Co": "3 Al (1 at 2.46 and 2 at 2.48 Å), 5 La (2 at 2.54 to 2.56 and 3 at 3.40 to 3.49 Å) and 2 Co at 2.74 Å", "Al": "3 Co (1 at 2.46 and 2 at 2.48 Å), 1 Al at 3.07 Å and 4 La (2 at 3.26 and 2 at 3.32 Å)"}, "lowest_mixture_of_other_formulas": [{"formula": "CoAl", "space_group": "Pm-3m", "share_of_atoms": 0.571, "formation_energy_eV_per_atom": -0.537, "structure_is_from": "the Materials Project"}, {"formula": "La4Co", "space_group": "I4_1/amd", "share_of_atoms": 0.238, "formation_energy_eV_per_atom": -0.05, "structure_is_from": "Alexandria"}, {"formula": "La3Al", "space_group": "P6_3/mmc", "share_of_atoms": 0.191, "formation_energy_eV_per_atom": -0.259, "structure_is_from": "the Materials Project"}], "energy_above_that_mixture_meV_per_atom": 52}, "structure": {"cell": {"a": 11.428, "b": 4.489, "c": 4.924, "beta": 106.82}, "sites": [["La", "4i", 0.1284, 0, 0.3329], ["Co", "4i", 0.1903, 0, 0.8724], ["Al", "4i", 0.4045, 0, 0.1648]], "relaxed_in": "r²SCAN", "before_relaxation": {"source": "a calculated one from the Alexandria database", "space_group": "C2/m", "cell": {"a": 11.403, "b": 4.451, "c": 5.005, "beta": 104.87}, "sites": [["La", "4i", 0.1272, 0, 0.3232], ["Co", "4i", 0.1948, 0, 0.8735], ["Al", "4i", 0.4058, 0, 0.1772]]}}, "notes_on_the_results": {"notes": ["The relaxed crystal is itself among the listed phases, one built by analogy with a form of CeCoAl.", "No lower state came from starting with parallel or opposed spins. The first, coarse run had moments, which died in the relaxation."]}, "run_times": {"relaxation_and_ground_state": ["The learned potential PET-OMat, first guess at the structure, which DFT may not use (6 atoms): 13 s on 4 vCPUs (AMD EPYC).", "r²SCAN single point, 7 runs (6 atoms): from 12 s (75 k-points, spin-polarised) to 36 s (288 k-points, spin-polarised, light settings) on 4 vCPUs (AMD EPYC), summing to 2.4 min.", "r²SCAN single point, 4 runs (12 atoms, 144 k-points, spin-polarised, light settings): 7 to 13 s each on 16 vCPUs (AMD EPYC), summing to 38 s.", "r²SCAN relaxation, 2 runs (6 atoms, 360 k-points, spin-polarised, 9 steps): 37 to 41 s each on 16 vCPUs (AMD EPYC).", "r²SCAN single point with band energies (6 atoms, 360 k-points, bands at 506 k-points): 15 s on 16 vCPUs (AMD EPYC).", "Together these used 45 vCPU-minutes."]}}